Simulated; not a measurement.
{"formula": "CeSmHo2N4", "space_group": "P2/m", "property": "magnetic ground state among collinear orders", "method": {"name": "r²SCAN", "program": "our DFT code", "known_error": "On compounds of Ce, Yb and the actinides in our tests, it told rightly whether a magnet has a net moment or is an antiferromagnet in 29 of 41, and gave moments to 30 of 43 that have no magnetic order. Its competing phases and elements may have used any of our builds. Put on one zero, their energies agreed within 0.13 meV per atom in nine of ten, but about one magnetic run in fifty ended in another state."}, "notes": ["The moments are spins alone, and a site's is that within a sphere whose radius is about 0.4 of its atom's shortest bond.", "Sm and Ho are calculated as trivalent, with their 4f electrons held in the core, so those moments and levels are left out. Their PAW files are pslibrary's, regenerated with an added f projector that was set by agreement with VASP.", "r²SCAN leaves the 4f electron of trivalent Ce at the Fermi level, which can make an insulator a metal. A partly filled 4f shell has several states in r²SCAN, and a calculation can end in one that is up to 0.1 eV per atom above the lowest.", "r²SCAN can give a metal moments that are too large, or that the real one lacks, and can choose the wrong order.", "The moment on Ce is the spin alone, without the orbital moment, which opposes the spin and is usually larger."], "caution": "Some of these results are doubtful; see the notes after them.", "structure": {"cell": {"a": 6.073, "b": 3.503, "c": 6.066, "beta": 109.34}, "sites": [["Ce", "1a", 0, 0, 0], ["Sm", "1f", 0, 0.5, 0.5], ["Ho", "1e", 0.5, 0.5, 0], ["Ho", "1g", 0.5, 0, 0.5], ["N", "2m", 0.2573, 0, 0.7556], ["N", "2n", 0.2578, 0.5, 0.251]], "relaxed_in": "r²SCAN", "starting_structure": "a calculated one from the Alexandria database"}, "values": {"magnetic_order_without_the_4f_moments_of_Sm_and_Ho": "antiferromagnetic", "kind_of_order_is_decided_in_this_method": false, "net_moment_without_the_4f_moments_of_Sm_and_Ho_μB_per_formula_unit": 0.0, "site_moments_without_the_4f_moments_of_Sm_and_Ho_μB": {"Ce": [0.49, -0.49]}, "list_of_orders": [{"order": "the ground state's order (spins opposed in none of the Ce–Ce pairs at 3.50 Å and all at 6.07 Å)", "energy_meV_per_magnetic_atom": -3.0}, {"order": "parallel spins", "energy_meV_per_magnetic_atom": 0}, {"order": "spins opposed in none of the Ce–Ce pairs at 3.50 Å and half at 6.07 Å", "energy_meV_per_magnetic_atom": 1.8}, {"order": "spins opposed in half of the Ce–Ce pairs at 3.50 Å and half at 6.07 Å", "energy_meV_per_magnetic_atom": 7.2}, {"order": "spins opposed in all of the Ce–Ce pairs at 3.50 Å and half at 6.07 Å", "energy_meV_per_magnetic_atom": 13.3}]}, "ground_state": {"method": "r²SCAN", "program": "our DFT code", "energy_above_hull_meV_per_atom": 20}, "notes_on_the_results": {"notes": ["By their coarse meshes of k-points, the list's energies can be several meV off.", "The magnetic order is undecided, since the lowest states are too close to rank with confidence. One of them has a net moment of 0.6 μB per formula unit, and the values are for another. Spins are parallel out to 3.50 Å, and opposed in all of the Ce–Ce pairs at 6.07 Å and in 2/3 at 7.01 Å. The spins form alternating (1 0 −1) layers, 5.0 Å apart.", "This is the lowest state found from 11 collinear starts. The list's distances and energies, per Ce, are from rougher runs with fewer k-points, on the structure relaxed from parallel spins. With the full k-points, and relaxed only where that promised a gain, this state lies 1.2 meV per Ce below parallel spins. Relaxing this order promised next to no gain, so its structure is the one to which the parallel start relaxed. The list leaves out further states, from +14.2 up."]}}